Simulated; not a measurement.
{"formula": "EuY3S6", "space_group": "P2_1/m", "property": "Mössbauer parameters", "of": {"nucleus": "151Eu"}, "method": {"name": "r²SCAN", "program": "dft", "known_error": "In our tests its isomer shifts missed 26 measured ones by 1.3 mm/s on average, of a range of 14."}, "notes": ["The parameters are for atoms at rest. Velocities are for the γ ray of 21.54 keV. The coupling is eQVzz, for the ground level's tabulated quadrupole moment Q of +903 mb (Stone, IAEA, INDC(NDS)-0833, 2021).", "The isomer shift is against EuF₃, from the density at the nucleus by a straight line that is fitted to the measured shifts of 26 sites. It spreads the shifts of Eu(II) about half as widely again as they are measured. For Eu(III) it has held only in oxides and a fluoride. Beside Cl and Br, r²SCAN left that ion partly divalent, and its shift 4 mm/s too low. We haven't compared this nucleus's calculated couplings with measured ones.", "Spin–orbit coupling is left out, which can move the gradients at and beside Eu. In our tests it moved some heavy elements' by next to nothing, and Bi's in Bi₂Se₃ by over half.", "The gradients are those of the magnetic state, whose order, uneven filling of the orbitals or slight distortion can give a site a gradient or an asymmetry that the structure's symmetry forbids.", "In a metal, Eu that is really trivalent or of intermediate valence can come out too nearly divalent, with a shift that is several mm/s too low.", "The remaining notes are on the crystal's structure and ground state.", "r²SCAN puts Eu's filled 4f levels too high, which narrows the gap of a compound of divalent Eu or closes it, and its volume can be 5% too small.", "r²SCAN can choose the wrong magnetic order in a metal."], "caution": "The crystal's structure or ground state is in some doubt; see the notes after the results.", "structure": {"cell": {"a": 11.052, "b": 3.99, "c": 11.365, "beta": 108.47}, "sites": [["Eu", "2e", 0.047, 0.25, 0.1909], ["Y", "2e", 0.1601, 0.25, 0.5844], ["Y", "2e", 0.4373, 0.25, 0.333], ["Y", "2e", 0.6815, 0.25, 0.0024], ["S", "2e", 0.1197, 0.25, 0.9607], ["S", "2e", 0.3967, 0.25, 0.5609], ["S", "2e", 0.4769, 0.25, 0.1124], ["S", "2e", 0.738, 0.25, 0.7727], ["S", "2e", 0.802, 0.25, 0.2507], ["S", "2e", 0.917, 0.25, 0.5931]], "relaxed_in": "r²SCAN", "starting_structure": "a guess, made by putting other elements into another crystal's structure, and relaxing or resizing it with learned potentials"}, "values": {"sites": {"Eu": {"isomer_shift_mm_per_s": -5.1, "quadrupole_coupling_mm_per_s": null}}}, "ground_state": {"method": "r²SCAN", "program": "dft", "energy_above_hull_meV_per_atom": 34, "magnetic_order": "ferromagnetic", "kind_of_order_is_decided_in_this_method": false}, "notes_on_the_results": {"notes": ["At Eu the calculation gives a quadrupole coupling eQVzz of +3.75 mm/s, from Vzz = +2.98 at 54° to its shortest bond (to S) and η = 0.64, with Vzz in 10²¹ V/m².", "No quadrupole coupling is given as a value, since the f shell isn't half full, and this calculation can't be relied on for which of its orbitals are filled.", "No hyperfine field is given, since in our tests at Eu and Gd its contact part was 3 to 8 times the whole measured field.", "The remaining notes are on the crystal's structure and ground state.", "The magnetic order is undecided, since the lowest states are too close to rank with confidence."]}, "run_times": {"this_property": ["r²SCAN single point with electric field gradients, 2 runs (20 atoms, spin-polarised): 4.3 min (192 k-points) and 5.4 min (400 k-points) on 16 vCPUs (Intel Xeon)."]}}